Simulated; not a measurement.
{"formula": "Mg6MnSe8", "space_group": "Fm-3m", "property": "orbital make-up of the electronic states", "method": {"name": "r²SCAN, with Löwdin's projections of the states", "program": "our DFT code", "known_error": "In our tests on 61 crystals, our DFT code and VASP agreed within 0.05 eV on a centre and 1 point on a share nine times in ten, but another choice of orbitals often changes a share by 10 to 60% of itself, and typically moves a centre by 0.1 eV, or by 0.3 for an early metal's d and 0.7 for a metal's p."}, "notes": ["Our DFT code projects the states on free atoms' orbitals, made orthogonal by Löwdin's method, and our own script averages over energy, so counts and shares are approximate.", "A shell's centre is the mean energy of the middle 80% of its filled states, over all its element's atoms, and its marks are the means around their 10% and 90% points. Its count includes its share of the bonds, so a formally empty shell has one too.", "Energies are from the valence-band top, and states are counted down to −12 eV, or −17 for Se 4p. A shell may have gaps between its marks, so its centre is a mean and needn't be a level. Weight in a distant band can pull a mark far out, and the centre too.", "The shares of the highest filled and the lowest empty state are means over any states that are degenerate with them. Those within 0.3 eV can differ, since a flatter band nearby can outweigh that state.", "The rest of the states lies in shells that aren't named, such as most elements' outer s, or in no orbital, as between the atoms. Most metals' empty p shells aren't projected on, so their neighbours' counts and shares take in part of that weight.", "These states are calculated without spin–orbit coupling, which would split Se 4p.", "The remaining notes are on the crystal's structure and ground state.", "r²SCAN can choose the wrong magnetic order, or give one to a crystal that really has none."], "caution": "The crystal's structure or ground state is in some doubt; see the notes after the results.", "structure": {"cell": {"a": 10.858}, "sites": [["Mg", "24d", 0, 0.25, 0.25], ["Mn", "4a", 0, 0, 0], ["Se", "8c", 0.25, 0.25, 0.25], ["Se", "24e", 0.2344, 0, 0]], "relaxed_in": "r²SCAN", "starting_structure": "a calculated one from the Alexandria database"}, "values": {"filled_shells": {"Mn 3d": {"electrons_per_atom": 5.3, "centre_eV": -3.13, "lower_mark_eV": -4.4, "upper_mark_eV": -1.9}, "Se 4p": {"electrons_per_atom": 5.2, "centre_eV": -2.26, "lower_mark_eV": -4.2, "upper_mark_eV": -0.6}}, "shares_within_0.3_eV_of_the_valence_band_top_percent": {"Se 4p": 98, "the rest": 2}, "shares_within_0.3_eV_of_the_conduction_band_bottom_percent": {"Se 4p": 64, "Mn 3d": 31, "the rest": 5}, "shares_of_the_highest_filled_state_percent": {"Se 4p": 98, "the rest": 2}, "shares_of_the_lowest_empty_state_percent": {"Se 4p": 58, "Mn 3d": 36, "the rest": 6}}, "ground_state": {"method": "r²SCAN", "program": "our DFT code", "energy_above_hull_meV_per_atom": 29, "magnetic_order": "antiferromagnetic"}, "notes_on_the_results": {"notes": ["The remaining notes are on the crystal's structure and ground state.", "Without a U, the gap in r²SCAN of a compound with moments on an open d shell can be several times too narrow."]}, "run_times": {"this_property": ["Our DFT code, r²SCAN single point with density of states (30 atoms, 48 k-points, 320-point k-mesh for the density of states, spin-polarised): 79 s on 16 vCPUs (AMD EPYC)."]}}